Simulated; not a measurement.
{"formula": "CsPHSe3", "space_group": "C2/m", "property": "Bader charges", "method": {"name": "r²SCAN+rVV10, with Bader's analysis of the density", "program": "our DFT code", "known_error": "In our tests on over 100 crystals, our DFT code's and VASP's mean charges of an element differed by 0.01 e in the median, and by about 0.3 e at most, in perchlorates, where our DFT code's match a calculation with all the electrons."}, "notes": ["Sites are numbered by element in the order of the structure's list, and are given only where an element's atoms differ by 0.05 e or more.", "A Bader charge is not an oxidation state: in a salt it's usually smaller, and in an alloy it also counts how the atoms share the space.", "Our own script averages the atoms' charges, and gives any maximum of the density on a bond between two like atoms of a non-metal or metalloid to those atoms.", "The remaining notes are on the crystal's structure and ground state.", "The gap in r²SCAN+rVV10 is typically 20 to 30% too narrow, by our tests."], "structure": {"cell": {"a": 13.003, "b": 7.499, "c": 6.767, "beta": 98.21}, "sites": [["Cs", "4i", 0.1867, 0, 0.7156], ["P", "4i", 0.4811, 0, 0.331], ["H", "4g", 0, 0.2643, 0], ["Se", "4i", 0.3162, 0, 0.2463], ["Se", "8j", 0.0613, 0.2558, 0.2502]], "relaxed_in": "r²SCAN+rVV10", "starting_structure": "a calculated one from the Alexandria database"}, "values": {"mean_charges_e": {"Cs": 0.81, "P": 0.46, "H": 0.14, "Se": -0.47}, "charges_of_unlike_sites_e": {"Se1": -0.55, "Se2": -0.43}, "mean_basin_volumes_Å3": {"Cs": 37.8, "P": 14.8, "H": 4.8, "Se": 35.3}}, "ground_state": {"method": "r²SCAN+rVV10", "program": "our DFT code", "energy_above_hull_meV_per_atom": 0, "magnetic_order": "none"}, "run_times": {"this_property": ["Our DFT code, r²SCAN+rVV10 single point with Bader charges (12 atoms, 120 k-points): 19 s on 16 vCPUs (Intel Xeon)."]}}